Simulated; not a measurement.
{"title": "Selective deposition: H₂ [hydrogen] on what Mo(NtBu)₂(NMe₂)₂ [bis(tert-butylimido)bis(dimethylamido)molybdenum] leaves on hydroxylated monoclinic ZrO₂(-111), with 4.5 bridging OH per nm²", "notation": "A star marks what is bound to the surface. NtBu is tert-butylimido and NMe₂ is dimethylamido. Where an atom is called the face's, it may be the fragment's.", "series": [{"series": "Selective deposition: H₂ [hydrogen] on what Mo(NtBu)₂(NMe₂)₂ [bis(tert-butylimido)bis(dimethylamido)molybdenum] leaves on each surface", "what_changes": "the surface"}, {"series": "Selective deposition: H₂ [hydrogen] on what each precursor leaves on hydroxylated monoclinic ZrO₂(-111), with 4.5 bridging OH per nm²", "what_changes": "the precursor"}, {"series": "Selective deposition: each co-reactant on what Mo(NtBu)₂(NMe₂)₂ [bis(tert-butylimido)bis(dimethylamido)molybdenum] leaves on hydroxylated monoclinic ZrO₂(-111), with 4.5 bridging OH per nm²", "what_changes": "the co-reactant"}], "method": {"slab": "The slab was cut from the bulk crystal, with 3 trilayers, of which the lowest is held. Water was split on it, at places that were sought with the learned potential PET-MAD and ranked in r²SCAN+rVV10. Its back has the same ending, which is held too. It carries the product of the fastest first reaction that was found, O–H* + Mo(NtBu)₂(NMe₂)₂ → O–Mo(NtBu)₂(NMe₂)* + HNMe₂. For this record DFT relaxed all but the 45 held atoms of the slab's 163 (MoZr₃₆C₁₀H₃₅N₃O₇₈), in a periodic cell of 11.97 by 12.18 Å at 114° (1.33 nm²) that is 30 Å high.", "dft": "Plane-wave PAW DFT in our DFT code, with a cutoff of 540 eV (around which the plane waves fade out), the Γ point alone, Gaussian smearing of 0.01 eV and a dipole correction. Each gas is one molecule in a box, at the same cutoff. Structures were converged on r²SCAN+rVV10's own forces, to 0.03 eV/Å unless a doubt says otherwise, by our optimiser, in which a learned potential only chooses the next point. Each energy is then a single point with a search for lower electronic states, magnetic ones included. The values in HSE06-D3(BJ), optB88-vdW, rev-vdW-DF2 and ωB97M-V are such single points on r²SCAN+rVV10's structures, and not those methods' own minima or saddles. VASP 6.6.1 repeated r²SCAN+rVV10's single points, with its own PAW datasets and a cutoff of 600 eV.", "search_for_poses": "The bound state is the lowest unreacted one that the searches for reactions met, so only places near the reacting sites were tried.", "search_for_reactions": "The sorts of reaction were chosen by rule, from the molecule's groups and the face's sites. Each was searched with the potential PET-MAD (PET-MAD-S 1.6, learned from r²SCAN without spin), with D3(BJ) added, from many docked starts at a few sites of each kind, by climbing from half-made bonds and by driving them. A second search with a learned potential proposed further paths. DFT followed the likeliest paths of the likeliest sorts, going by their tops and by how firmly their products are held. A product is its own path's, and a lower one may lie at another site. A saddle has a negative curvature in DFT, and was followed down on both sides. No barrier was searched for between the gas, the bound state and a path's own start. A lower path, or another reaction altogether, may exist.", "warnings": "The optimiser's points go through the program's interface for dynamics, which can warn of a trajectory's energy whenever the search jumps to an unrelated structure. A real change of electronic state at a given structure shows against its single point, and is then listed as a doubt.", "states": "All of these are r²SCAN+rVV10's, unless a key names another method. An atom's number is its place in the cell, and a bonded neighbour is any atom within about 1.3 times the sum of the covalent radii, which at a saddle can be a mere contact. Energies count from the surface before the step, with any arriving gas far away. An imaginary wavenumber is from DFT's curvature along a direction that the optimiser's model gave, so its size is a lower limit. A slab's gap and edges are those of the whole thin slab at its k-points, surface states and underside included, so they aren't the material's own. Where a molecule has no bound empty level, its LUMO is a state of its box. The dipole is the whole cell's, and is positive where its positive end is on top. Lists of vibrations hold the other atoms still, and so can give a smaller imaginary one. Positions are those of the molecule and the atoms that hold it, with the vacuum along +z."}, "known_errors": ["This method's transition states missed our check against measurements: r²SCAN+rVV10 put 18 of 19, mostly of small molecules on silicon and metals, lower against the gas than experiments do, and was off by 0.38 eV on average (76% of their mean size, or 3.7 decades in a rate at 250 °C), and rev-vdW-DF2 by 0.30 eV (59%). A second check judged r²SCAN+rVV10's mean errors by pass marks that we fixed beforehand. Its measurements are mostly of small molecules, and its desorptions mostly of weakly bound ones, near 200 K. The 55 free-energy barriers to desorption from metals were 22% off, mostly too high, which passes, but is no better than guessing one value for all (rev-vdW-DF2 was 30% off, mostly too low, and misses). Without Au and Ag r²SCAN+rVV10's error is 32%, which would miss. The 31 on bare oxides and graphite were 18% off, which passes (rev-vdW-DF2 was 29% off, and misses). The 20 prefactors of desorption were 1.5 decades off, mostly too high, which only just passes, but is no better than guessing one value for all. The 16 free-energy barriers to a first reaction on metals were 26% off, mostly too low, which misses (rev-vdW-DF2 was 26% off, mostly too low, and misses). The 14 free-energy barriers to a layer's decomposition on metals were 51% off, mostly too high, which misses, and is no better than guessing one value for all (rev-vdW-DF2 was 50% off, and misses). The worst was four times too high, in a perfect layer that left its fragments no free site, and 3 more layers gave no value. The 10 chances that a precursor reacts at a collision were 4.2 decades off, too high in 8, which misses, and is no better than guessing one value for all (rev-vdW-DF2 was 4.0 decades off, too high in 8, and misses). About half of those references are our estimates from the dose that saturates a face, whereas the calculation is for its best site. The 12 chances that H₂ or CH₄ reacts at a collision with a metal were 1.6 decades off, too high in 12, which passes (rev-vdW-DF2 was 1.0 decades off, too high in 10, and passes). The 43 full layers' densities were 27% off, which misses. On metals the outcome was right for 42 of 43 molecules that react on heating, and 18 of 27 that leave whole, which misses. Another 5 of its slowest cases hadn't ended. No rate was checked for a precursor of Mo, Ru or Hf, on a native oxide, or for any precursor on a layer.", "In r²SCAN+rVV10, 39 bound states moved by 0.02 eV on average (1% of the binding), and by 0.2 eV at most. The tops of 34 fastest reactions moved by 0.11 eV (11% of the barrier): four were lower by 0.1 to 0.5 eV, and three were higher, the worst by 0.8 and 1.2 eV. Once a slower reaction's top fell by 0.5 eV, which made it the fastest. Both searches share their potentials and their rules for sites, so they can miss the same path.", "Outside the rates, energies are electronic ones, extrapolated to no smearing, with no zero-point, thermal or entropy terms and no spin–orbit coupling. They hold for this slab and coverage, and the slab's size wasn't varied for this case.", "The face is one ideal slab, without steps, defects or impurities other than any that its description names, and it carries one such molecule in each cell.", "These are calculated steps on ideal slabs, and no forecast of whether or where a film grows, even where the methods agree. A rule that we built on such steps called 22 of 50 published cases of selective deposition rightly (44%), where always saying “no selectivity” gets 25."], "doubts": ["Some of these results are doubtful; see the notes after them."], "binding": {"value": {"quantity": "adsorption energy, which is negative where it binds. With its sign turned it's the barrier to desorption, if none lies in the way of adsorption", "eV": {"r²SCAN+rVV10": -0.09, "HSE06-D3(BJ)": -0.12, "optB88-vdW": -0.12, "rev-vdW-DF2": -0.09, "ωB97M-V": -0.11, "r²SCAN+rVV10 in VASP": -0.09}, "agreement": "The slab's 5 methods with dispersion agree on the sign, and span 0.03 eV, about a value near zero."}, "held_by": "no bond or hydrogen bond, going by distances", "shortest_distances_Å": {"its H to the face's H": 2.15}, "states": {"the surface alone": {"bonded_neighbours_Å": {"Zr99": "O111 2.04, O90 2.13, O87 2.13, O96 2.19, O78 2.20, O106 2.20, O120 2.43", "H122": "O117 0.96"}, "bader_charges_e": {"Zr99": 2.65, "H122": 0.57}, "gap_eV": {"r²SCAN+rVV10": 3.23, "HSE06-D3(BJ)": 4.26}, "band_edges_from_the_vacuum_eV": {"r²SCAN+rVV10": {"highest_filled": -5.48, "lowest_empty": -2.25}, "HSE06-D3(BJ)": {"highest_filled": -6.11, "lowest_empty": -1.85}}, "dipole_e_Å": 0.48}, "the free molecule": {"bonded_neighbours_Å": {"H164": "H165 0.74"}, "bader_charges_e": {"H164": 0.0}, "homo_lumo_gap_eV": {"r²SCAN+rVV10": 10.91, "HSE06-D3(BJ)": 11.49}}, "the bound molecule": {"bonded_neighbours_Å": {"Zr99": "O111 2.04, O87 2.13, O90 2.13, O96 2.19, O78 2.20, O106 2.20, O120 2.44", "H122": "O117 0.96", "H164": "H165 0.75"}, "bader_charges_e": {"Zr99": 2.65, "H122": 0.57, "H164": 0.01, "sum over the atoms from the gas": 0.0}, "gap_eV": {"r²SCAN+rVV10": 3.23, "HSE06-D3(BJ)": 4.26}, "dipole_e_Å": 0.5}}, "vibrations": {"method": "r²SCAN+rVV10, harmonic, with imaginary wavenumbers written as negative", "moving_atoms": "H2", "zero_point_energy_less_the_reactants_eV": 0.06, "wavenumbers_per_cm": [4348, 398, 234, 193, 120, 97]}}, "reactions": [{"sort": "transfer of its hydrogen to the fragment's NMe₂", "equation": "Mo(NtBu)₂(NMe₂)* + H₂ → MoH(NtBu)₂* + HNMe₂", "reacting_bonds": {"where_the_path's_search_began": "at the grafted Mo, with the molecule's hydrogen going straight to the NMe₂", "bonds_to_form": ["H165–N156", "Mo126–H164"], "bonds_to_break": ["H164–H165"], "bonds_free_to_break_or_stay": ["Zr100–N156", "Mo126–N156"]}, "outcome": "One saddle was found on the path.", "values": [{"quantity": "barrier, from the bound molecule to the highest saddle", "eV": {"HSE06-D3(BJ)": 1.73, "optB88-vdW": 1.71, "rev-vdW-DF2": 1.65, "ωB97M-V": 1.95}}, {"quantity": "energy of the highest saddle, from the reactants apart", "eV": {"optB88-vdW": 1.6, "rev-vdW-DF2": 1.57, "ωB97M-V": 1.84}}, {"quantity": "reaction energy with all the products on the surface, from the reactants apart", "eV": {"r²SCAN+rVV10": -0.05, "HSE06-D3(BJ)": -0.2, "optB88-vdW": -0.02, "rev-vdW-DF2": -0.01, "ωB97M-V": -0.2, "r²SCAN+rVV10 in VASP": -0.05}, "agreement": "The slab's 5 methods with dispersion agree on the sign, and span 0.19 eV, about a value near zero."}, {"quantity": "reaction energy with the by-product in the gas, from the reactants apart", "eV": {"r²SCAN+rVV10": 0.86, "HSE06-D3(BJ)": 0.74, "optB88-vdW": 0.94, "rev-vdW-DF2": 0.77, "ωB97M-V": 0.8, "r²SCAN+rVV10 in VASP": 0.86}, "agreement": "The slab's 5 methods with dispersion agree on the sign, and span 0.20 eV, or 23% of r²SCAN+rVV10's value."}, {"quantity": "desorption energy of the by-product, which includes the surface's relaxation afterwards, with no barrier searched for", "eV": {"r²SCAN+rVV10": 0.91, "HSE06-D3(BJ)": 0.94, "optB88-vdW": 0.96, "rev-vdW-DF2": 0.78, "ωB97M-V": 0.99, "r²SCAN+rVV10 in VASP": 0.92}, "agreement": "The slab's 5 methods with dispersion agree on the sign, and span 0.21 eV, or 23% of r²SCAN+rVV10's value."}], "notes": ["HSE06-D3(BJ)'s values are less sure, since the program warned of the path's end (dispersion reference change)."], "states": [{"state": "the path's start", "is": "a minimum", "energy_eV": 0.01, "lengths_Å": {"H165–N156": 4.36, "Mo126–H164": 5.05, "H164–H165": 0.74, "Zr100–N156": 2.6, "Mo126–N156": 2.09}}, {"state": "the saddle", "is": "a saddle", "lengths_Å": {"H165–N156": 1.44, "Mo126–H164": 1.88, "H164–H165": 0.92, "Zr100–N156": 2.46, "Mo126–N156": 2.57}, "angles_deg": {"H164–H165–N156": 173, "Zr100–N156–H165": 133, "Mo126–N156–H165": 46, "H165–H164–Mo126": 77, "N156–Mo126–H164": 62}, "imaginary_wavenumber_per_cm": 761, "bonded_neighbours_Å": {"Zr100": "O107 2.06, O79 2.07, O94 2.08, O113 2.23, O109 2.23, O89 2.28, N156 2.46", "Mo126": "N131 1.74, N145 1.79, N156 2.57, H164 1.88, H165 1.89, O113 2.02, O120 2.22", "N156": "C155 1.47, C157 1.47, Zr100 2.46, Mo126 2.57", "H164": "H165 0.92, Mo126 1.88", "H165": "H164 0.92, Mo126 1.89"}, "bader_charges_e": {"Zr100": 2.67, "Mo126": 2.27, "N156": -1.14, "H164": -0.24, "H165": 0.2}, "gap_eV": {"HSE06-D3(BJ)": 3.31}, "dipole_e_Å": 0.57}, {"state": "the path's end", "is": "a minimum", "energy_eV": -0.05, "lengths_Å": {"H165–N156": 1.02, "Mo126–H164": 1.72, "H164–H165": 1.79, "Zr100–N156": 2.51, "Mo126–N156": 3.54}, "bonded_neighbours_Å": {"Zr100": "O107 2.04, O79 2.08, O94 2.10, O109 2.21, O113 2.28, O89 2.30, N156 2.51", "Mo126": "H164 1.72, N131 1.74, N145 1.77, O120 2.10, O113 2.16", "N156": "H165 1.02, C157 1.46, C155 1.47, Zr100 2.51", "H164": "Mo126 1.72", "H165": "N156 1.02"}, "bader_charges_e": {"Zr100": 2.67, "Mo126": 2.22, "N156": -1.11, "H164": -0.36, "H165": 0.38}, "gap_eV": {"r²SCAN+rVV10": 3.56, "HSE06-D3(BJ)": 4.54}, "dipole_e_Å": 0.35}, {"state": "the surface after the step", "is": "a minimum", "lengths_Å": {"Mo126–H164": 1.74}, "bonded_neighbours_Å": {"Zr100": "O79 1.98, O107 2.04, O94 2.08, O113 2.17, O109 2.21, O89 2.29", "Mo126": "N131 1.74, N145 1.78, H164 1.74, O113 2.06, O120 2.14", "H164": "Mo126 1.74"}, "bader_charges_e": {"Zr100": 2.65, "Mo126": 2.21, "H164": -0.39}, "gap_eV": {"r²SCAN+rVV10": 3.78, "HSE06-D3(BJ)": 4.79}, "band_edges_from_the_vacuum_eV": {"r²SCAN+rVV10": {"highest_filled": -5.98, "lowest_empty": -2.2}, "HSE06-D3(BJ)": {"highest_filled": -6.57, "lowest_empty": -1.78}}, "dipole_e_Å": 0.24}, {"state": "the leaving gas", "is": "a molecule of C₂H₇N", "lengths_Å": {"H165–N156": 1.01}, "bonded_neighbours_Å": {"N156": "H165 1.01, C155 1.45, C157 1.45", "H165": "N156 1.01"}, "bader_charges_e": {"N156": -1.03, "H165": 0.34}, "homo_lumo_gap_eV": {"r²SCAN+rVV10": 5.14, "HSE06-D3(BJ)": 5.6}}], "vibrations_at_its_top": {"method": "r²SCAN+rVV10, harmonic, with imaginary wavenumbers written as negative", "moving_atoms": "C2H9NO", "zero_point_energy_less_the_reactants_eV": 0.14, "wavenumbers_per_cm": [3768, 3096, 3084, 3031, 3003, 2936, 2933, 2197, 1821, 1503, 1493, 1486, 1477, 1452, 1428, 1231, 1216, 1173, 1148, 1124, 1100, 1037, 891, 761, 706, 663, 454, 424, 388, 342, 306, 277, 233, 227, 199, 176, 150, 61, -749]}, "positions_Å": {"the saddle": "O79 5.21 10.28 12.53; O89 3.15 11.16 13.81; O94 7.25 11.36 14.34; Zr100 5.27 10.74 14.54; O107 4.87 12.74 14.79; O109 6.52 8.93 14.88; O113 3.98 9.07 15.25; O120 2.23 7.47 15.90; Mo126 3.64 8.60 17.19; N131 2.33 8.67 18.33; N145 4.57 7.08 17.33; C155 3.90 11.70 17.48; N156 4.95 10.80 16.99; C157 6.24 11.19 17.59; H158 2.94 11.48 16.98; H159 4.15 12.74 17.28; H160 3.74 11.57 18.56; H161 7.00 10.45 17.32; H162 6.18 11.25 18.69; H163 6.55 12.17 17.20; H164 4.72 9.13 18.63; H165 4.87 9.78 18.00"}}, {"sort": "transfer of its hydrogen to the fragment's NtBu", "equation": "Mo(NtBu)₂(NMe₂)* + H₂ → MoH(NtBu)(NHtBu)(NMe₂)*", "reacting_bonds": {"where_the_path's_search_began": "at the grafted Mo, with the molecule's hydrogen going straight to the NtBu", "bonds_to_form": ["H165–N145", "Mo126–H164"], "bonds_to_break": ["H164–H165"]}, "outcome": "One saddle was found on the path.", "values": [{"quantity": "barrier, from the bound molecule to the highest saddle", "eV": {"optB88-vdW": 1.79, "rev-vdW-DF2": 1.71, "ωB97M-V": 1.9}}, {"quantity": "energy of the highest saddle, from the reactants apart", "eV": {"HSE06-D3(BJ)": 1.58, "optB88-vdW": 1.67, "ωB97M-V": 1.79}}, {"quantity": "reaction energy with all the products on the surface, from the reactants apart", "eV": {"r²SCAN+rVV10": 0.17, "HSE06-D3(BJ)": 0.11, "optB88-vdW": 0.33, "rev-vdW-DF2": 0.32, "ωB97M-V": 0.11, "r²SCAN+rVV10 in VASP": 0.17}, "agreement": "The slab's 5 methods with dispersion agree on the sign, and span 0.22 eV, or 129% of r²SCAN+rVV10's value."}], "states": [{"state": "the saddle", "is": "a saddle", "lengths_Å": {"H165–N145": 1.33, "Mo126–H164": 1.83, "H164–H165": 1.08}, "angles_deg": {"H164–H165–N145": 143, "H165–H164–Mo126": 71}, "imaginary_wavenumber_per_cm": 1268, "bonded_neighbours_Å": {"Mo126": "N131 1.72, N145 1.87, N156 2.10, H165 1.81, H164 1.83, O113 1.95", "N145": "H165 1.33, C142 1.48, Mo126 1.87", "H164": "Mo126 1.83", "H165": "N145 1.33, Mo126 1.81"}, "bader_charges_e": {"Mo126": 2.28, "N145": -1.14, "H164": -0.27, "H165": 0.25, "sum over the atoms from the gas": -0.02}, "gap_eV": {"r²SCAN+rVV10": 2.79, "HSE06-D3(BJ)": 3.68}, "dipole_e_Å": 0.65, "other_bonds_since_the_reactants": "Zr92–O120 and O120–Mo126 parted"}, {"state": "the path's end", "is": "a minimum", "energy_eV": 0.17, "lengths_Å": {"H165–N145": 1.02, "Mo126–H164": 1.65, "H164–H165": 2.02}, "bonded_neighbours_Å": {"Mo126": "H164 1.65, N131 1.73, N145 2.07, N156 2.07, O113 2.02, O120 2.31", "N145": "H165 1.02, C142 1.50, Mo126 2.07, Zr104 2.51", "H164": "Mo126 1.65", "H165": "N145 1.02"}, "bader_charges_e": {"Mo126": 2.21, "N145": -1.13, "H164": -0.22, "H165": 0.35, "sum over the atoms from the gas": 0.13}, "gap_eV": {"r²SCAN+rVV10": 2.79, "HSE06-D3(BJ)": 3.75}, "dipole_e_Å": 0.57}]}], "rates": {"about": "Rates are by transition-state theory, from each named method's energies on r²SCAN+rVV10's structures, with a value for each temperature. The spread is the range of the methods' logarithms. rev-vdW-DF2 and optB88-vdW are close kin, so their agreement shows little. Gases are ideal, with their translation, rigid rotation, symmetry number and spin. Calculated vibrations are r²SCAN+rVV10's harmonic ones, of the whole molecule and of the surface's light atoms that it engages. A small imaginary one counts as real, and any under 50 cm⁻¹ is raised to that. Estimated vibrations come from a rule of ours, which turns a gas's rigid motions into soft vibrations and is fitted to calculated ones, so their prefactors are only typical ones. On 919 calculated states, most of them outside that fit, it misses the free energy's thermal part by 12% on average (about 13-fold in a rate at 280 °C), and by far more with bulky ligands, so it's shifted to match a like calculated state where there is one. Where H₂ meets a precursor's fragment, the estimate for a top or an added product is instead the median of the like calculated ones, which misses those by 7% on average. Every site is taken to cover 0.2 nm², to match the calculated one, to ignore its neighbours and to trap each molecule that strikes it while it's empty. Desorption follows from that by detailed balance. “At once” marks a constant over kT/h, about 10¹³ s⁻¹, where this theory fails and no spread is given. A reaction's rate is how fast an unreacted site is converted for good, if that were its only reaction. A product can fall back until its by-product leaves, or until a further step uses it up, which is assumed to take a second. Only the time that a site spends unreacted is counted, so a rate can exceed that step's. The rate includes the wait for a molecule, so it can't exceed the collisions, and methods that all reach that limit may still differ on the barrier. Tunnelling, other conformers and a weakly bound molecule's free gliding are left out, so the spread isn't the whole error. These are single steps on an ideal face, and not rates of growth.", "celsius": [150, 250, 350, 450], "gas_pressure_Pa": 10, "log10_collisions_with_a_site_per_second": [5.3, 5.2, 5.2, 5.1], "the_whole_molecule": {"vibrations": "calculated", "entropy_of_adsorption_J_per_mol_K_at_250_C_and_1_bar": -76, "desorption": {"log10_prefactor_per_second_at_250_C": 13.0, "arrhenius_activation_energy_eV_at_250_C": {"optB88-vdW": 0.02, "HSE06-D3(BJ)": 0.03, "ωB97M-V": 0.02}, "log10_rate_constant_per_second": {"r²SCAN+rVV10": ["at once", 13.0, 13.0, 13.0], "rev-vdW-DF2": ["at once", 13.0, 13.0, 13.0], "optB88-vdW": [12.7, 12.7, 12.8, 12.8], "HSE06-D3(BJ)": [12.6, 12.7, 12.7, 12.7], "ωB97M-V": [12.8, 12.8, 12.8, 12.8], "spread": [null, 0.3, 0.3, 0.3]}}, "log10_share_of_sites_taken_if_it_did_not_react": {"r²SCAN+rVV10": [-7.8, -7.8, -7.8, -7.8], "rev-vdW-DF2": [-7.8, -7.8, -7.8, -7.8], "optB88-vdW": [-7.4, -7.5, -7.6, -7.6], "HSE06-D3(BJ)": [-7.3, -7.5, -7.5, -7.6], "ωB97M-V": [-7.5, -7.6, -7.7, -7.7], "spread": [0.5, 0.3, 0.3, 0.2]}}, "reactions": [{"equation": "Mo(NtBu)₂(NMe₂)* + H₂ → MoH(NtBu)₂* + HNMe₂", "vibrations": "calculated", "over_its_transition_state_from_the_bound_molecule": {"log10_prefactor_per_second_at_250_C": 10.6, "arrhenius_activation_energy_eV_at_250_C": {"rev-vdW-DF2": 1.65, "optB88-vdW": 1.72, "HSE06-D3(BJ)": 1.73, "ωB97M-V": 1.95}, "log10_rate_constant_per_second": {"rev-vdW-DF2": [-9.1, -5.3, -2.8, -1.0], "optB88-vdW": [-9.9, -5.9, -3.3, -1.4], "HSE06-D3(BJ)": [-10.0, -6.1, -3.4, -1.5], "ωB97M-V": [-12.6, -8.2, -5.2, -3.0]}}, "log10_reverse_rate_constant_per_second": {"rev-vdW-DF2": [-4.4, 2.8], "optB88-vdW": [-4.9, -1.5, 0.8], "HSE06-D3(BJ)": [-7.2, -3.4], "ωB97M-V": [-9.9, -5.5, -2.6, -0.4]}, "desorption_of_its_by_product": {"log10_prefactor_per_second_at_250_C": 17.6, "arrhenius_activation_energy_eV_at_250_C": {"r²SCAN+rVV10": 0.76, "rev-vdW-DF2": 0.64, "optB88-vdW": 0.81, "HSE06-D3(BJ)": 0.79, "ωB97M-V": 0.85}, "log10_rate_constant_per_second": {"r²SCAN+rVV10": [8.5, 11.4, 12.3], "rev-vdW-DF2": [10.0, 11.5, 12.5], "optB88-vdW": [8.0, 9.8, 11.1, 11.9], "HSE06-D3(BJ)": [8.2, 10.0, 11.2, 12.1], "ωB97M-V": [7.5, 9.5, 10.8, 11.7]}}, "log10_chance_that_a_colliding_molecule_reacts_before_it_leaves": {"rev-vdW-DF2": [-22.1, -18.4, -15.8], "optB88-vdW": [-22.5, -18.7, -16.1, -14.2], "HSE06-D3(BJ)": [-22.6, -18.8, -16.1, -14.2], "ωB97M-V": [-25.4, -21.0, -15.8]}, "log10_rate_per_site_per_second_if_it_were_the_only_reaction": {"rev-vdW-DF2": [-16.9, -10.6, -8.8], "optB88-vdW": [-17.3, -13.5, -10.9, -9.0], "HSE06-D3(BJ)": [-13.6, -11.0, -9.1], "ωB97M-V": [-20.1, -15.8, -10.7]}}, {"equation": "Mo(NtBu)₂(NMe₂)* + H₂ → MoH(NtBu)(NHtBu)(NMe₂)*", "note": "By r²SCAN+rVV10 at 350 °C its product mostly falls back, so its rate rests on the assumed further step, and would be higher if that is quicker.", "vibrations": "calculated and estimated", "over_its_transition_state_from_the_bound_molecule": {"log10_prefactor_per_second_at_250_C": 10.4, "log10_rate_constant_per_second": {"rev-vdW-DF2": [-9.7, -5.9, -3.3, -1.4], "optB88-vdW": [-10.7, -6.6, -3.9, -2.0], "ωB97M-V": [-12.0, -7.7, -4.8]}}, "log10_rate_per_site_per_second_if_it_were_the_only_reaction": {"rev-vdW-DF2": [-17.5, -15.0, -14.3, -13.8], "optB88-vdW": [-18.1, -15.2, -14.4], "HSE06-D3(BJ)": [-16.9, -13.4, -12.6, -12.3], "ωB97M-V": [-19.5, -15.3, -12.9, -12.3]}}]}, "notes_on_the_results": {"doubts": ["Every OH bridges two Zr, whereas half of those on the like face of HfO₂ are terminal, so the two differ in their sites as well as their cation.", "The fragment is taken as given. By r²SCAN+rVV10 at 250 °C and 10 Pa it forms at 10^4.1 s⁻¹ for each site.", "D3's coefficients for Mo switch near these structures, by a step of about 0.14 eV for each such atom, so HSE06-D3(BJ)'s values are less sure."]}, "run_times": ["r²SCAN+rVV10 relaxation in our DFT code, with the learned potential PET-MAD choosing the steps, 9 runs (155 to 165 atoms): 81 to 601 s each on 16 vCPUs (AMD EPYC, Intel Xeon).", "r²SCAN+rVV10 single point in our DFT code, with a search for lower electronic states, 15 runs (155 to 165 atoms): 236 to 1,329 s each on 16 vCPUs (AMD EPYC, Intel Xeon).", "r²SCAN+rVV10 relaxation of a molecule in our DFT code, with the learned potential PET-MAD choosing the steps, 2 runs (2 to 10 atoms): 13 to 50 s each on 8 vCPUs (AMD EPYC, Intel Xeon).", "r²SCAN+rVV10 single point of a molecule in our DFT code, with a search for lower electronic states, 2 runs (2 to 10 atoms): 18 to 35 s each on 8 vCPUs (AMD EPYC, Intel Xeon).", "search for the step's paths with the learned potential PET-MAD and D3(BJ), 2 runs (165 atoms): 1,680 to 1,965 s each on 16 vCPUs (AMD EPYC, Intel Xeon).", "first guesses at the step's saddles with the learned potential PET-MAD and D3(BJ), 2 runs (165 atoms): 460 to 737 s each on 16 vCPUs (AMD EPYC, Intel Xeon).", "searches for saddles and their ends with a learned potential, and not DFT, 6 runs (165 atoms): 5 to 88 s each on one shared H100.", "checks of the proposed structures with the learned potential PET-MAD and D3(BJ), 2 runs (165 atoms): 256 to 261 s each on 8 vCPUs (AMD EPYC, Intel Xeon).", "r²SCAN+rVV10 search for saddles and their ends in our DFT code, with the learned potential PET-MAD choosing the steps, 2 runs (165 atoms): 975 to 1,033 s each on 32 vCPUs (AMD EPYC, Intel Xeon).", "anneals by molecular dynamics, and relaxations with a learned potential, and not DFT, 2 runs (155 to 165 atoms): 23 to 48 s each on one shared H100.", "rev-vdW-DF2 single point of a molecule in our DFT code, with a search for lower electronic states, 2 runs (2 to 10 atoms): 10 to 52 s each on 8 vCPUs (AMD EPYC, Intel Xeon).", "optB88-vdW single point of a molecule in our DFT code, with a search for lower electronic states, 2 runs (2 to 10 atoms): 10 to 50 s each on 8 vCPUs (AMD EPYC, Intel Xeon).", "HSE06-D3(BJ) single point of a molecule in our DFT code, with a search for lower electronic states, 2 runs (2 to 10 atoms): 9 to 53 s each on 8 vCPUs (AMD EPYC, Intel Xeon).", "ωB97M-V single point of a molecule in our DFT code, with a search for lower electronic states, 2 runs (2 to 10 atoms): 25 to 153 s each on 8 vCPUs (AMD EPYC, Intel Xeon).", "rev-vdW-DF2 single point in our DFT code, with a search for lower electronic states (163 atoms): 209 s on 16 vCPUs (Intel Xeon).", "optB88-vdW single point in our DFT code, with a search for lower electronic states (163 atoms): 227 s on 16 vCPUs (Intel Xeon).", "HSE06-D3(BJ) single point in our DFT code, with a search for lower electronic states (163 atoms): 1,716 s on 16 vCPUs (Intel Xeon).", "a run of our DFT code that needed more memory, 3 runs (163 to 165 atoms): 809 to 7,481 s each on 16 vCPUs (Intel Xeon).", "ωB97M-V single point in our DFT code, with a search for lower electronic states (163 atoms): 3,054 s on 32 vCPUs (Intel Xeon).", "rev-vdW-DF2 single points on 3 structures in our DFT code, with a search for lower electronic states (165 atoms): 567 s on 16 vCPUs (Intel Xeon).", "optB88-vdW single points on 3 structures in our DFT code, with a search for lower electronic states (165 atoms): 607 s on 16 vCPUs (Intel Xeon).", "HSE06-D3(BJ) single points on 3 structures in our DFT code, with a search for lower electronic states (165 atoms): 5,100 s on 16 vCPUs (Intel Xeon).", "ωB97M-V single points on 3 structures in our DFT code, with a search for lower electronic states (165 atoms): 12,178 s on 32 vCPUs (Intel Xeon).", "rev-vdW-DF2 single points on 4 structures in our DFT code, with a search for lower electronic states (165 atoms): 888 s on 16 vCPUs (Intel Xeon).", "optB88-vdW single points on 4 structures in our DFT code, with a search for lower electronic states (165 atoms): 375 s on 16 vCPUs (Intel Xeon).", "HSE06-D3(BJ) single points on 4 structures in our DFT code, with a search for lower electronic states (165 atoms): 4,157 s on 16 vCPUs (Intel Xeon).", "ωB97M-V single points on 4 structures in our DFT code, with a search for lower electronic states (165 atoms): 4,767 s on 32 vCPUs (AMD EPYC).", "r²SCAN+rVV10 force constants by finite differences in our DFT code, 8 runs (155 to 165 atoms): 228 to 2,881 s each on 16 vCPUs (AMD EPYC, Intel Xeon).", "r²SCAN+rVV10 force constants by finite differences in our DFT code, 2 runs (2 to 10 atoms): 25 to 468 s each on 8 vCPUs (AMD EPYC, Intel Xeon)."]}